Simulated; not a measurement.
{"material": "amorphous Si₃₈Al₂₇Mg₂₅Zr₁₀ oxide", "family": "silicate glasses and oxynitrides", "design": {"base": "Si", "second": "Zr", "second_percent": 10, "third": "Al", "third_percent": 27, "fourth": "Mg", "fourth_percent": 25, "nitrogen": 0}, "nominal_atomic_percent": {"Al": 10.33, "Mg": 9.56, "O": 61.76, "Si": 14.53, "Zr": 3.82}, "method": "One cell of this glass, which learned potentials quenched from the melt and DFT then relaxed. One cell's values scatter about the glass's. Springs kept the hot anions from pairing. So fast a quench leaves more disorder than a real glass has, and the composition may really crystallise or unmix. VASP then calculated the cells in r²SCAN+rVV10 at one k-point, without spin. A cell counts as relaxed if no force is over 0.15 eV/Å. A learned potential proposes how the ions follow a strain or a field, and directions in which it slides are pinned. That can leave one cell's modulus a fifth too high. The moduli are Voigt's averages, an upper bound. Neighbours are counted within 1.32 times the cation's usual distance to its three nearest anions, and their means are over the cations. The mean bond length averages each kind of bond's median. The formation energy is from the elements' crystals and molecules, whose runs had their own cutoff and k-meshes, with no correction. The electrons' responses are plain r²SCAN's. The spectrum is of independent electrons on a finer mesh, with the empty bands raised by HSE06's shift. Tauc's line is fitted where α is 30,000 to 200,000 per cm, and no gap is given where it ends well below the cells' lowest transitions. The index is at 633 nm, from ε∞ in a finite field, with that spectrum's dispersion.", "check_against_measurements": {"summary": "Against measurements on dense films and bulk glasses of oxides and oxynitrides, this method's mean error, and its root-mean-square error in a change, were: density 1% low and 5% (45 cases); Young's modulus 18% low and 21% (29 cases); index 1% high and 3% (34 cases); dielectric constant κ 3% low and 37% (76 cases); Tauc gap 13% low and 23% (31 cases, and 1 with no value). Over amorphous materials of all sorts, they were 1% high and 2% for 50 bond lengths, and 1% high and 13% for 53 coordination numbers. No formation energy or thermal conductivity was compared.", "properties": {"density": {"bar": "met", "least_change_taken_as_resolved": "12%"}, "Young's modulus": {"bar": "missed, with an error in a change of 21% (23% among films), against a bar of 11% and 64% for predicting no change", "least_change_taken_as_resolved": "26%"}, "refractive index": {"bar": "missed, with an error in a change of 4.1% among films, against a bar of 3.5% and 19% for predicting no change", "least_change_taken_as_resolved": "7%"}, "dielectric constant κ": {"bar": "missed, with an error in a change of 37% (45% among films), against a bar of 15% and 90% for predicting no change", "least_change_taken_as_resolved": "57%"}, "Tauc gap": {"bar": "missed, with an error in a change of 23%, against a bar of 9% and 39% for predicting no change", "least_change_taken_as_resolved": "26%"}, "mean bond length": {"bar": "missed, with an error in a change of 2.7% among films, against a bar of 2% and 22% for predicting no change", "least_change_taken_as_resolved": "4%"}, "mean coordination number": {"bar": "missed, with an error in a change of 13% (15% among films), against a bar of 10% and 69% for predicting no change", "least_change_taken_as_resolved": "17%"}}}, "atoms_in_the_cell": {"Al": 10, "Mg": 10, "O": 63, "Si": 15, "Zr": 4}, "density_g_per_cm3": 3.152, "youngs_modulus_gpa": 115.914, "mean_coordination": 4.538, "mean_bond_length_angstrom": 1.844, "formation_energy_ev_per_atom": -3.124, "static_dielectric_constant": 8.235, "refractive_index": 1.672, "tauc_gap_ev": 5.594, "bulk_modulus_gpa": 82.886, "shear_modulus_gpa": 45.747, "electronic_dielectric_constant": 2.749, "hse06_gap_between_levels_at_gamma_ev": 5.177, "failures": [], "structure_from_the_learned_potential": {"cubic_cell_side_angstrom": 10.694, "positions_angstrom": {"Al": [[5.96, 2.386, 0.96], [3.552, 8.369, 10.68], [8.353, 3.896, 1.341], [8.482, 8.419, 0.068], [5.417, 9.803, 7.178], [6.089, 7.407, 9.017], [10.52, 5.677, 0.378], [9.444, 3.021, 9.668], [4.417, 4.082, 3.104], [0.95, 8.988, 6.17]], "Mg": [[3.78, 4.718, 0.008], [5.934, 9.576, 0.995], [9.452, 6.315, 4.995], [1.493, 1.146, 4.151], [3.849, 6.913, 6.797], [4.814, 1.391, 3.924], [10.311, 0.523, 8.249], [2.1, 4.501, 8.115], [0.386, 4.369, 3.196], [8.241, 0.984, 2.825]], "O": [[9.426, 4.199, 5.6], [5.103, 2.637, 2.415], [9.995, 0.462, 2.187], [6.288, 0.042, 3.151], [3.205, 6.714, 0.615], [8.439, 9.839, 4.117], [3.487, 3.616, 7.004], [7.576, 9.949, 10.524], [8.387, 1.455, 9.168], [2.32, 3.676, 9.861], [2.65, 1.38, 8.606], [3.924, 9.771, 1.065], [1.497, 9.886, 1.472], [8.323, 1.897, 4.631], [5.986, 1.803, 5.826], [9.142, 3.904, 3.07], [2.654, 6.942, 3.255], [2.21, 7.801, 5.665], [5.361, 8.106, 7.548], [8.239, 6.635, 3.513], [1.452, 3.13, 4.191], [2.249, 8.555, 9.542], [9.692, 1.899, 6.868], [0.527, 6.342, 9.674], [3.997, 3.229, 4.624], [6.04, 8.268, 4.156], [0.364, 7.969, 7.707], [3.078, 0.664, 3.067], [6.602, 10.079, 5.835], [1.232, 10.397, 7.253], [2.692, 5.25, 5.356], [5.362, 3.616, 10.506], [9.199, 6.762, 0.831], [10.093, 8.231, 5.41], [7.283, 8.064, 1.438], [7.257, 5.247, 1.563], [3.839, 10.38, 6.887], [5.89, 0.978, 10.64], [0.299, 1.883, 9.619], [7.003, 4.223, 4.83], [0.521, 10.2, 4.714], [10.032, 9.256, 0.13], [9.833, 4.065, 8.289], [5.191, 5.593, 3.391], [5.304, 5.738, 6.232], [9.968, 3.985, 0.494], [8.036, 6.872, 6.261], [6.422, 0.171, 8.21], [5.23, 8.289, 10.23], [0.941, 5.662, 1.721], [8.908, 10.074, 7.299], [2.524, 1.402, 0.539], [10.287, 8.642, 2.704], [2.571, 6.376, 8.153], [2.412, 1.623, 5.881], [0.477, 5.991, 4.349], [1.078, 3.699, 6.668], [5.866, 5.689, 9.192], [7.9, 7.736, 9.146], [7.633, 2.318, 1.515], [6.472, 3.373, 7.994], [7.866, 3.901, 10.104], [3.203, 4.591, 1.939]], "Si": [[9.983, 9.293, 4.141], [6.446, 4.196, 9.403], [7.934, 6.647, 1.919], [6.79, 9.656, 4.262], [1.951, 6.503, 4.67], [1.452, 7.35, 8.839], [10.587, 9.811, 1.538], [1.927, 2.093, 9.883], [2.499, 6.067, 1.919], [7.111, 0.521, 9.672], [2.587, 0.64, 7.173], [2.792, 0.145, 1.567], [2.467, 3.445, 5.537], [10.189, 3.45, 6.862], [8.402, 3.502, 4.475]], "Zr": [[5.357, 3.698, 6.326], [6.395, 6.347, 4.666], [7.69, 1.11, 6.661], [8.96, 8.099, 7.431]]}}, "structure_relaxed_by_dft": {"cubic_cell_side_angstrom": 10.671, "positions_angstrom": {"Al": [[5.937, 2.369, 0.965], [3.557, 8.364, 10.652], [8.334, 3.881, 1.335], [8.465, 8.388, 0.063], [5.409, 9.782, 7.163], [6.081, 7.377, 8.986], [10.501, 5.659, 0.365], [9.437, 3.01, 9.652], [4.402, 4.075, 3.101], [0.939, 8.987, 6.155]], "Mg": [[3.781, 4.715, 0.002], [5.925, 9.553, 1.006], [9.433, 6.304, 4.985], [1.494, 1.158, 4.16], [3.838, 6.901, 6.763], [4.802, 1.384, 3.928], [10.28, 0.515, 8.248], [2.091, 4.514, 8.11], [0.389, 4.361, 3.171], [8.21, 0.968, 2.813]], "O": [[9.392, 4.197, 5.591], [5.088, 2.632, 2.421], [9.944, 0.442, 2.151], [6.267, 0.04, 3.132], [3.208, 6.71, 0.601], [8.411, 9.805, 4.089], [3.482, 3.629, 7.008], [7.572, 9.922, 10.51], [8.379, 1.449, 9.161], [2.309, 3.681, 9.849], [2.669, 1.379, 8.605], [3.926, 9.757, 1.066], [1.497, 9.859, 1.474], [8.312, 1.884, 4.62], [5.96, 1.791, 5.791], [9.123, 3.898, 3.057], [2.65, 6.941, 3.243], [2.201, 7.805, 5.65], [5.363, 8.083, 7.521], [8.221, 6.614, 3.509], [1.442, 3.136, 4.188], [2.241, 8.565, 9.529], [9.669, 1.901, 6.861], [0.534, 6.332, 9.648], [3.981, 3.232, 4.621], [6.006, 8.246, 4.146], [0.366, 7.963, 7.688], [3.072, 0.662, 3.08], [6.585, 10.059, 5.823], [1.221, 10.388, 7.243], [2.695, 5.258, 5.353], [5.35, 3.59, 10.474], [9.173, 6.732, 0.82], [10.065, 8.218, 5.401], [7.27, 8.049, 1.445], [7.229, 5.226, 1.558], [3.83, 10.354, 6.872], [5.87, 0.964, 10.623], [0.304, 1.88, 9.6], [6.978, 4.201, 4.81], [0.512, 10.19, 4.697], [10.026, 9.21, 0.101], [9.812, 4.068, 8.281], [5.175, 5.587, 3.379], [5.293, 5.722, 6.224], [9.958, 3.967, 0.501], [8.011, 6.842, 6.252], [6.414, 0.163, 8.197], [5.232, 8.263, 10.205], [0.939, 5.665, 1.707], [8.882, 10.056, 7.279], [2.516, 1.409, 0.56], [10.269, 8.608, 2.688], [2.579, 6.385, 8.136], [2.406, 1.636, 5.884], [0.475, 5.975, 4.337], [1.074, 3.713, 6.658], [5.858, 5.657, 9.149], [7.878, 7.711, 9.129], [7.609, 2.307, 1.518], [6.489, 3.325, 7.968], [7.858, 3.882, 10.088], [3.194, 4.584, 1.93]], "Si": [[9.957, 9.271, 4.121], [6.442, 4.164, 9.374], [7.911, 6.625, 1.916], [6.765, 9.631, 4.25], [1.945, 6.504, 4.658], [1.453, 7.355, 8.821], [10.564, 9.773, 1.516], [1.929, 2.093, 9.874], [2.498, 6.067, 1.906], [7.101, 0.515, 9.66], [2.584, 0.644, 7.17], [2.79, 0.144, 1.577], [2.46, 3.453, 5.536], [10.165, 3.452, 6.85], [8.383, 3.49, 4.457]], "Zr": [[5.343, 3.685, 6.317], [6.38, 6.332, 4.661], [7.669, 1.124, 6.656], [8.938, 8.077, 7.414]]}}, "run_times": ["melt and quench on the learned potential PET-MAD-S 1.6 (with VASP's single points, to correct its pressure), 6 runs (97 to 102 atoms): 3,013 to 6,127 s each on 4 vCPUs (AMD EPYC, Intel Xeon).", "r²SCAN+rVV10 relaxation in VASP, 6 runs (97 to 102 atoms): 266 to 375 s each on 16 vCPUs (AMD EPYC, Intel Xeon).", "r²SCAN response to a field in VASP, 4 runs (97 to 102 atoms): 890 to 1,208 s each on 16 vCPUs (AMD EPYC, Intel Xeon).", "r²SCAN+rVV10 force constants in VASP, 4 runs (97 to 102 atoms): 561 to 685 s each on 16 vCPUs (AMD EPYC).", "r²SCAN+rVV10 elastic constants in VASP, 6 runs (97 to 102 atoms): 545 to 1,034 s each on 16 vCPUs (AMD EPYC, Intel Xeon).", "HSE06 levels in VASP, 4 runs (97 to 102 atoms): 90 to 153 s each on 16 vCPUs (AMD EPYC, Intel Xeon).", "r²SCAN optical spectrum in VASP, 4 runs (97 to 102 atoms): 332 to 514 s each on 16 vCPUs (AMD EPYC, Intel Xeon)."]}